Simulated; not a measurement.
{"formula": "Cs3Ag2HP4O14", "space_group": "P-1", "property": "orbital make-up of the electronic states", "method": {"name": "r²SCAN, with Löwdin's projections of the states", "program": "our DFT code", "known_error": "In our tests on 61 crystals, our DFT code and VASP agreed within 0.05 eV on a centre and 1 point on a share nine times in ten, but another choice of orbitals often changes a share by 10 to 60% of itself, and typically moves a centre by 0.1 eV, or by 0.3 for an early metal's d and 0.7 for a metal's p."}, "notes": ["Our DFT code projects the states on free atoms' orbitals, made orthogonal by Löwdin's method, and our own script averages over energy, so counts and shares are approximate.", "A shell's centre is the mean energy of the middle 80% of its filled states, over all its element's atoms, and its marks are the means around their 10% and 90% points. Its count includes its share of the bonds, so a formally empty shell has one too.", "Energies are from the valence-band top, and states are counted down to −12 eV, or −17 for Cs 5p. A shell may have gaps between its marks, so its centre is a mean and needn't be a level. Weight in a distant band can pull a mark far out, and the centre too.", "The shares of the highest filled and the lowest empty state are means over any states that are degenerate with them. Those within 0.3 eV can differ, since a flatter band nearby can outweigh that state.", "The rest of the states lies in shells that aren't named, such as most elements' outer s, or in no orbital, as between the atoms. Most metals' empty p shells aren't projected on, so their neighbours' counts and shares take in part of that weight.", "The empty d shell of Cs isn't projected on, so the other atoms' shares take in part of that weight.", "These states are calculated without spin–orbit coupling, which would split Cs 5p.", "The remaining notes are on the crystal's structure and ground state.", "r²SCAN can choose the wrong magnetic order, or give one to a crystal that really has none."], "caution": "Some of these results are doubtful; see the notes after them.", "structure": {"cell": {"a": 5.6, "b": 6.157, "c": 13.532, "alpha": 94.75, "beta": 99.8, "gamma": 115.43}, "sites": [["Cs", "1a", 0, 0, 0], ["Cs", "2i", 0.2048, 0.8458, 0.5773], ["Ag", "2i", 0.0125, 0.7343, 0.2715], ["H", "1e", 0.5, 0.5, 0], ["P", "2i", 0.4151, 0.4759, 0.3289], ["P", "2i", 0.442, 0.6899, 0.1476], ["O", "2i", 0.2537, 0.1477, 0.8129], ["O", "2i", 0.281, 0.6298, 0.3664], ["O", "2i", 0.2978, 0.2215, 0.3505], ["O", "2i", 0.2736, 0.3815, 0.632], ["O", "2i", 0.2793, 0.8243, 0.1699], ["O", "2i", 0.357, 0.4561, 0.2049], ["O", "2i", 0.366, 0.5814, 0.0345]], "relaxed_in": "r²SCAN", "starting_structure": "a calculated one from the Open Quantum Materials Database"}, "values": {"filled_shells": {"Cs 5p": {"electrons_per_atom": 6.0, "centre_eV": -6.36, "lower_mark_eV": -6.9, "upper_mark_eV": -5.1}, "Ag 4d": {"electrons_per_atom": 9.4, "centre_eV": -2.88, "lower_mark_eV": -5.1, "upper_mark_eV": -1.1}, "H 1s": {"electrons_per_atom": 0.4, "centre_eV": -8.5, "lower_mark_eV": -10.3, "upper_mark_eV": -5.5}, "P 3p": {"electrons_per_atom": 1.1, "centre_eV": -5.6, "lower_mark_eV": -9.1, "upper_mark_eV": -2.4}, "O 2p": {"electrons_per_atom": 5.0, "centre_eV": -3.3, "lower_mark_eV": -7.1, "upper_mark_eV": -0.9}}, "shares_within_0.3_eV_of_the_valence_band_top_percent": {"O 2p": 56, "Ag 4d": 37, "P 3p": 2, "the rest": 5}, "shares_within_0.3_eV_of_the_conduction_band_bottom_percent": {"Ag 4d": 48, "O 2p": 46, "P 3p": 1, "the rest": 5}, "shares_of_the_highest_filled_state_percent": {"O 2p": 58, "Ag 4d": 36, "P 3p": 1, "the rest": 5}, "shares_of_the_lowest_empty_state_percent": {"Ag 4d": 49, "O 2p": 43, "P 3p": 2, "the rest": 6}}, "ground_state": {"method": "r²SCAN", "program": "our DFT code", "energy_above_hull_meV_per_atom": 7, "magnetic_order": "antiferromagnetic"}, "notes_on_the_results": {"notes": ["What a shell has below the lowest energy that is counted, as in the 2s bands of N, O and F, is left out, so its count can be short. That limit may run through a band here, so the marks and centres of H 1s may depend on it.", "The highest energy at which Cs 5p holds most of the states is −6.01 eV, with no empty range between that and the next filled states.", "The remaining notes are on the crystal's structure and ground state.", "Without a U, the gap in r²SCAN of a compound with moments on an open d shell can be several times too narrow."]}, "run_times": {"this_property": ["Our DFT code, r²SCAN single point with density of states (48 atoms, 45 k-points, 270-point k-mesh for the density of states, spin-polarised): 11 min on 16 vCPUs (Intel Xeon)."]}}